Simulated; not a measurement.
{"formula": "Y2ScMg", "space_group": "Cmmm", "property": "relaxed structure and formation energy", "method": {"name": "r²SCAN", "program": "dft", "known_error": "On alloys and other crystals with few anions or none in our tests, it missed measured formation enthalpies by 0.05 eV per atom and volumes by 1.5% on average. Its competing phases and elements may have used any of our builds. Put on one zero, their energies agreed within 0.13 meV per atom in nine of ten, but about one magnetic run in fifty ended in another state."}, "notes": ["A learned potential took the relaxation's first steps, and DFT finished it. No distortion of lower symmetry was looked for, except any that an order of spins or orbitals brings, so the crystal may be unstable against one.", "The hull is built from a list of measured and predicted phases of these elements, in the same method. Most of those were relaxed by a learned potential and then loosely by DFT, which in a few left the potential's cell as it was.", "In our tests the cohesive energies of 22 transition metals missed by 0.4 eV per atom on average, and a compound carries its elements' errors in proportion.", "The states at the Fermi level are averaged over about 0.1 eV.", "The formation energy is relative to hcp Y (ferromagnetic in r²SCAN, unlike the real metal; the moments lower that metal by about 40 meV per Y atom), hcp Sc (ferromagnetic in r²SCAN, unlike the real metal; the moments lower that metal by about 40 meV per Sc atom) and hcp Mg.", "Our list of phases has no other structure of this formula, so none was compared."], "caution": "Some of these results are doubtful; see the notes after them.", "structure": {"cell": {"a": 7.479, "b": 8.109, "c": 3.768}, "sites": [["Y", "4e", 0.25, 0.25, 0], ["Sc", "2c", 0.5, 0, 0.5], ["Mg", "2d", 0, 0, 0.5]], "relaxed_in": "r²SCAN", "before_relaxation": {"source": "a calculated one from the Alexandria database", "space_group": "Cmmm", "cell": {"a": 7.163, "b": 8.471, "c": 3.7}, "sites": [["Y", "4e", 0.25, 0.25, 0], ["Sc", "2c", 0.5, 0, 0.5], ["Mg", "2d", 0, 0, 0.5]]}}, "values": {"formation_energy_eV_per_atom": 0.028, "energy_above_hull_meV_per_atom": 84, "cohesive_energy_eV_per_atom": 3.47, "band_gap_eV": 0.0, "states_at_fermi_level_per_eV_per_atom": 1.06, "unenhanced_sommerfeld_coefficient_mJ_per_K2_per_mol_of_atoms": 2.51, "density_g_per_cm3": 3.59, "volume_Å3_per_atom": 28.57, "magnetic_order": "antiferromagnetic", "kind_of_order_is_decided_in_this_method": true, "net_moment_μB_per_formula_unit": 0.0, "dimensions_of_bonding": 3, "is_polar": false, "nearest_neighbours_Å": {"Y–Mg": 3.34, "Y–Sc": 3.34}, "neighbours": {"Y": "4 Sc at 3.34 Å, 4 Mg at 3.34 Å and 4 Y (2 at 3.74 and 2 at 3.77 Å)", "Sc": "8 Y at 3.34 Å, 2 Mg at 3.74 Å and 2 Sc at 3.77 Å", "Mg": "8 Y at 3.34 Å and 2 Sc at 3.74 Å"}, "shortest_distances_of_other_pairs_Å": {"Mg–Mg": 3.77}, "lowest_mixture_of_other_formulas": [{"formula": "YMg", "space_group": "Pm-3m", "share_of_atoms": 0.5, "formation_energy_eV_per_atom": -0.112, "structure_is_from": "the Materials Project"}, {"formula": "Sc", "share_of_atoms": 0.25}, {"formula": "Y", "share_of_atoms": 0.25}], "energy_above_that_mixture_meV_per_atom": 84}, "notes_on_the_results": {"notes": ["Only some starts reach its moments, and DFT often gives such a metal moments that the real one lacks, so this one's may not be real.", "In its magnetic order, a distortion strains the crystal by up to 0.2%, which is averaged out in the structure that is given."]}, "run_times": {"relaxation_and_ground_state": ["The learned potential PET-MAD, first guess at the structure, which DFT may not use (4 atoms): 9 s on 4 vCPUs (Intel Xeon).", "r²SCAN single point, 14 runs: from 6 s (4 atoms, 300 k-points, spin-polarised, light settings) to 72 s (8 atoms, 160 k-points, spin-polarised, light settings) on 4 vCPUs, summing to 6.0 min.", "r²SCAN single point, 5 runs (8 atoms, spin-polarised): from 9 s (192 k-points, light settings) to 83 s (936 k-points) on 16 vCPUs (Intel Xeon), summing to 2.9 min.", "r²SCAN relaxation, 4 runs: from 13 s (4 atoms, 336 k-points, spin-polarised, 6 steps) to 73 s (8 atoms, 180 k-points, spin-polarised, 6 steps) on 16 vCPUs (Intel Xeon), summing to 2.2 min.", "r²SCAN single point with band energies (8 atoms, 936 k-points, bands at 291 k-points, spin-polarised): 1.7 min on 16 vCPUs (Intel Xeon).", "Together these used 2.2 vCPU-hours."]}}